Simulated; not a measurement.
{"formula": "ZrAu2Zn3", "space_group": "P6/mmm", "property": "relaxed structure and formation energy", "method": {"name": "r²SCAN", "program": "our DFT code", "known_error": "On alloys and other crystals with few anions or none in our tests, it missed measured formation enthalpies by 0.05 eV per atom and volumes by 1.5% on average. Its competing phases and elements may have used any of our builds. Put on one zero, their energies agreed within 0.13 meV per atom in nine of ten, but about one magnetic run in fifty ended in another state."}, "notes": ["A learned potential took the relaxation's first steps, and DFT finished it. No distortion of lower symmetry was looked for, except any that an order of spins or orbitals brings, so the crystal may be unstable against one.", "The values with spin–orbit coupling rest on a further run, with no atom moved. All the others leave it out. In our tests on six compounds, our DFT code and VASP differed by 0.01 eV per atom on average in the coupling's effect on the formation energy.", "The hull is built from a list of measured and predicted phases of these elements, in the same method. Most of those were relaxed by a learned potential and then loosely by DFT, which in a few left the potential's cell as it was.", "In our tests the cohesive energies of 22 transition metals missed by 0.4 eV per atom on average, and a compound carries its elements' errors in proportion.", "The states at the Fermi level are averaged over about 0.1 eV.", "The formation energy is relative to ω-Zr (lower in r²SCAN than its usual form), fcc Au and hcp Zn.", "Our list of phases has no other structure of this formula, so none was compared."], "structure": {"cell": {"a": 5.136, "c": 4.42}, "sites": [["Zr", "1a", 0, 0, 0], ["Au", "2c", "1/3", "2/3", 0], ["Zn", "3g", 0.5, 0, 0.5]], "relaxed_in": "r²SCAN", "before_relaxation": {"source": "a calculated one from the Alexandria database", "space_group": "P6/mmm", "cell": {"a": 5.182, "c": 4.498}, "sites": [["Zr", "1a", 0, 0, 0], ["Au", "2c", "1/3", "2/3", 0], ["Zn", "3g", 0.5, 0, 0.5]]}}, "values": {"formation_energy_eV_per_atom": -0.338, "energy_above_hull_meV_per_atom": 35, "cohesive_energy_eV_per_atom": 3.16, "band_gap_eV": 0.0, "states_at_fermi_level_per_eV_per_atom": 0.33, "unenhanced_sommerfeld_coefficient_mJ_per_K2_per_mol_of_atoms": 0.77, "density_g_per_cm3": 11.2, "volume_Å3_per_atom": 16.83, "magnetic_order": "none", "formation_energy_with_spin_orbit_eV_per_atom": -0.359, "band_gap_with_spin_orbit_eV": 0.0, "states_at_fermi_level_with_spin_orbit_per_eV_per_atom": 0.33, "dimensions_of_bonding": 3, "is_polar": false, "nearest_neighbours_Å": {"Zn–Zn": 2.57, "Au–Zn": 2.66, "Zr–Au": 2.97}, "neighbours": {"Zr": "6 Au at 2.97 Å and 12 Zn at 3.39 Å", "Au": "6 Zn at 2.66 Å, 3 Zr at 2.97 Å and 3 Au at 2.97 Å", "Zn": "4 Zn at 2.57 Å, 4 Au at 2.66 Å and 4 Zr at 3.39 Å [distorted icosahedron]"}, "lowest_mixture_of_other_formulas": [{"formula": "AuZn3", "space_group": "Pm-3n", "share_of_atoms": 0.476, "formation_energy_eV_per_atom": -0.18, "structure_is_from": "the Materials Project"}, {"formula": "Zr3Au4Zn2", "space_group": "C2/m", "share_of_atoms": 0.429, "formation_energy_eV_per_atom": -0.575, "structure_is_from": "Alexandria"}, {"formula": "ZrAuZn2", "space_group": "Cmcm", "share_of_atoms": 0.095, "formation_energy_eV_per_atom": -0.426, "structure_is_from": "Alexandria"}], "energy_above_that_mixture_meV_per_atom": 35}, "notes_on_the_results": {"notes": ["No lower state came from starting with parallel or opposed spins."]}, "run_times": {"relaxation_and_ground_state": ["The learned potential PET-MAD, first guess at the structure, which DFT may not use (6 atoms): 18 s on 4 vCPUs (AMD EPYC).", "Our DFT code, r²SCAN single point, 10 runs: from 5 s (6 atoms, 392 k-points, light settings) to 27 s (12 atoms, 192 k-points, spin-polarised, light settings) on 4 vCPUs (AMD EPYC), summing to 2.2 min.", "Our DFT code, r²SCAN relaxation (6 atoms, 576 k-points, 4 steps): 13 s on 4 vCPUs (AMD EPYC).", "Our DFT code, r²SCAN relaxation (6 atoms, 1,100 k-points, 4 steps): 9 s on 16 vCPUs (AMD EPYC).", "Our DFT code, r²SCAN single point with band energies (6 atoms, 576 k-points, bands at 192 k-points): 15 s on 4 vCPUs (AMD EPYC).", "Our DFT code, r²SCAN single point with density of states (6 atoms, 252 k-points, 2,016-point k-mesh for the density of states): 9 s on 4 vCPUs (AMD EPYC).", "Our DFT code, r²SCAN+SOC single point with density of states (6 atoms, 252 k-points, 2,016-point k-mesh for the density of states): 12 s on 16 vCPUs (AMD EPYC).", "Together these used 18 vCPU-minutes."]}}